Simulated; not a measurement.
{"formula": "MgZnNiF6", "space_group": "P-31c", "property": "band gap", "method": {"name": "HSE06, without phonons or spin–orbit coupling", "program": "dft", "known_error": "In our tests on 44 magnetic insulators of 3d metals, HSE06 missed the measured gap, mostly an edge of absorption, by 0.7 eV on average, and was usually too wide."}, "notes": ["Excitations within a partly filled d shell can absorb light far below this gap.", "The remaining notes are on the crystal's structure and ground state.", "r²SCAN+U can choose the wrong magnetic order, or give one to a crystal that really has none."], "structure": {"cell": {"a": 5.09, "c": 8.765}, "sites": [["Mg", "2c", "1/3", "2/3", 0.25], ["Zn", "2d", "2/3", "1/3", 0.25], ["Ni", "2b", 0, 0, 0], ["F", "12i", 0.0068, 0.3361, 0.1286]], "relaxed_in": "r²SCAN+U (U = 2.4 eV on Ni)", "starting_structure": "a calculated one from the Alexandria database"}, "values": {"band_gap_eV": 6.52, "gap_type": "indirect, but nearly direct", "valence_top_at": "M", "conduction_bottom_at": "Γ", "least_direct_gap_eV": 6.55, "least_direct_gap_at": "Γ", "sizes_of_the_largest_moments_within_atomic_spheres_μB": {"Ni": 1.78}}, "ground_state": {"method": "r²SCAN+U", "program": "dft", "energy_above_hull_meV_per_atom": 41, "band_gap_eV": 5.33, "magnetic_order": "antiferromagnetic"}, "run_times": {"this_property": ["HSE06 single point with band energies (18 atoms, 48 k-points, bands at 3 k-points, spin-polarised): 57 s on 16 vCPUs (AMD EPYC)."]}}